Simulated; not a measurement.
{"formula": "CaRh2Sn2", "space_group": "P4/nmm", "property": "surface energy and work function", "of": {"face": "(0 0 1)", "terminations": ["half a plane of Ca, with Sn at 1.24 Å beneath it as cut", "half a plane of Ca, with Rh at 1.34 Å beneath it as cut"]}, "method": {"name": "r²SCAN on a slab", "program": "dft", "known_error": "In our r²SCAN tests, work functions were 0.2 eV too low on average and up to 0.7 (37 faces of 16 crystals), and five elements' mean surface energies within 21% of measurement; compounds' are untested."}, "notes": ["The surface stress is rough: in our test on one face of a metal, it went from 0.8 to 1.9 N/m with the mesh and the thickness.", "The cut leaves half of one plane on each side, and a face that ends in a whole plane can have very different values.", "The cut breaks 20.2 Ca–Rh (3.42 to 3.43 Å), 20.2 Ca–Sn (3.38 to 3.55 Å) and 5.0 Rh–Sn (2.59 Å) bonds per nm², for the two new faces together.", "The slab's two sides differ, so its energy and stress are their means, and any pair of numbers is in the order of the terminations.", "The slab is bare and stoichiometric. A learned potential (PET-OMat) chose its cut and starting positions, from which r²SCAN relaxed it, with its middle held. A reconstruction may have been missed, and no other thickness was tried.", "The values leave out spin–orbit coupling."], "values": {"mean_surface_energy_J_per_m2": 1.08, "work_function_eV": [3.13, 3.17], "mean_tensile_surface_stress_averaged_over_directions_N_per_m": 1.0, "outer_atoms_move_out_from_slab_middle_A": [{"Ca": -0.56}, {"Ca": -0.38}]}, "structure": {"origin_choice": 2, "cell": {"a": 4.451, "c": 10.752}, "sites": [["Ca", "2c", 0.25, 0.25, 0.2426], ["Rh", "2a", 0.75, 0.25, 0], ["Rh", "2c", 0.25, 0.25, 0.6324], ["Sn", "2b", 0.75, 0.25, 0.5], ["Sn", "2c", 0.25, 0.25, 0.8729]], "relaxed_in": "r²SCAN", "starting_structure": "a calculated one from the Alexandria database", "slab": {"atoms": 20, "thickness_A": 10.8, "surface_cell": {"a": 4.45, "b": 8.9, "gamma": 90.0}}}, "ground_state": {"method": "r²SCAN", "program": "dft", "energy_above_hull_meV_per_atom": 0, "magnetic_order": "none"}, "notes_on_the_results": {"notes": ["Another cut of this face gives 1.09 J/m², as the mean of its two sides."]}, "run_times": {"this_property": ["The learned potential PET-OMat, first guess at the structure, which DFT may not use (10 atoms): 7 s on 4 vCPUs (AMD EPYC).", "The learned potential PET-OMat, screening and relaxations of candidate slabs, 3 runs (at most 112 atoms): from 31 s (1 face) to 7.0 min (13 faces) on 16 vCPUs (AMD EPYC), summing to 9.2 min.", "r²SCAN relaxation in a fixed cell, 6 runs (cell with vacuum): from 10 s (10 atoms, 81 k-points, 4 steps) to 2.0 min (30 atoms, 36 k-points, 5 steps) on 16 vCPUs, summing to 6.1 min.", "r²SCAN single point (10 atoms, 169 k-points, cell with vacuum): 19 s on 4 vCPUs (AMD EPYC).", "r²SCAN single point, 9 runs: from 14 s (10 atoms, 1,183 k-points) to 54 s (30 atoms, 65 k-points, cell with vacuum) on 16 vCPUs, summing to 4.8 min.", "Together these used 5.4 vCPU-hours.", "These runs were for 6 cuts of its faces together."]}}